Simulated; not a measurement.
{"formula": "Bi4MnSe7", "space_group": "Cm", "property": "orbital make-up of the electronic states", "method": {"name": "r²SCAN+rVV10, with Löwdin's projections of the states", "program": "our DFT code", "known_error": "In our tests on 61 crystals, our DFT code and VASP agreed within 0.05 eV on a centre and 1 point on a share nine times in ten, but another choice of orbitals often changes a share by 10 to 60% of itself, and typically moves a centre by 0.1 eV, or by 0.3 for an early metal's d and 0.7 for a metal's p."}, "notes": ["Our DFT code projects the states on free atoms' orbitals, made orthogonal by Löwdin's method, and our own script averages over energy, so counts and shares are approximate.", "A shell's centre is the mean energy of the middle 80% of its filled states, over all its element's atoms, and its marks are the means around their 10% and 90% points. Its count includes its share of the bonds, so a formally empty shell has one too.", "Energies are from the valence-band top, and states are counted down to −12 eV, or −17 for Bi 6s, Bi 6p and Se 4p. A shell may have gaps between its marks, so its centre is a mean and needn't be a level. Weight in a distant band can pull a mark far out, and the centre too.", "The shares of the highest filled and the lowest empty state are means over any states that are degenerate with them. Those within 0.3 eV can differ, since a flatter band nearby can outweigh that state.", "The rest of the states lies in shells that aren't named, such as most elements' outer s, or in no orbital, as between the atoms. Most metals' empty p shells aren't projected on, so their neighbours' counts and shares take in part of that weight.", "These states are calculated without spin–orbit coupling, which would split Bi 6p and Se 4p, and could mix or swap the make-up of the band edges.", "The remaining notes are on the crystal's structure and ground state.", "A non-collinear magnetic order, of which none was calculated, may be lower.", "The ground state's band edges weren't searched for again with spin–orbit coupling, so its gap with that may be too wide. The ground state's two gaps alone don't show whether spin–orbit coupling has inverted the bands.", "Without spin–orbit coupling, the gap in r²SCAN+rVV10 of a compound of Pb, Bi or Po can be far wider than the real one, as it is in PbTe and Bi₂Te₃.", "With spin–orbit coupling a gap in r²SCAN+rVV10 is usually too narrow, unless the bands are inverted, so it needn't be nearer the real one than the gap without.", "r²SCAN+rVV10 can choose the wrong magnetic order, or give one to a crystal that really has none."], "caution": "The crystal's structure or ground state is in some doubt; see the notes after the results.", "structure": {"cell": {"a": 13.452, "b": 4.096, "c": 12.434, "beta": 105.13}, "sites": [["Bi", "2a", 0, 0, 0], ["Bi", "2a", 0.1441, 0, 0.4313], ["Bi", "2a", 0.309, 0, 0.1499], ["Bi", "2a", 0.6507, 0, 0.7406], ["Mn", "2a", 0.8886, 0, 0.5664], ["Se", "2a", 0.0147, 0, 0.7658], ["Se", "2a", 0.281, 0, 0.6393], ["Se", "2a", 0.3438, 0, 0.9397], ["Se", "2a", 0.5187, 0, 0.5261], ["Se", "2a", 0.662, 0, 0.0285], ["Se", "2a", 0.7653, 0, 0.3679], ["Se", "2a", 0.9653, 0, 0.2151]], "relaxed_in": "r²SCAN+rVV10", "starting_structure": "a calculated one from the Alexandria database"}, "values": {"filled_shells": {"Bi 6s": {"electrons_per_atom": 2.0, "centre_eV": -10.56, "lower_mark_eV": -13.9, "upper_mark_eV": -4.3}, "Bi 6p": {"electrons_per_atom": 2.3, "centre_eV": null, "lower_mark_eV": null, "upper_mark_eV": -1.9}, "Mn 3d": {"electrons_per_atom": 5.3, "centre_eV": -2.99, "lower_mark_eV": -4.1, "upper_mark_eV": -1.2}, "Se 4p": {"electrons_per_atom": 4.6, "centre_eV": -2.54, "lower_mark_eV": -5.1, "upper_mark_eV": -0.8}}, "shares_within_0.3_eV_of_the_valence_band_top_percent": {"Se 4p": 70, "Mn 3d": 18, "Bi 6s": 4, "Bi 6p": 4, "the rest": 3}, "shares_within_0.3_eV_of_the_conduction_band_bottom_percent": {"Bi 6p": 68, "Se 4p": 16, "Mn 3d": 1, "Bi 6s": 1, "the rest": 15}, "shares_of_the_highest_filled_state_percent": {"Se 4p": 72, "Mn 3d": 19, "Bi 6p": 3, "Bi 6s": 3, "the rest": 3}, "shares_of_the_lowest_empty_state_percent": {"Bi 6p": 68, "Se 4p": 12, "Mn 3d": 1, "the rest": 18}}, "ground_state": {"method": "r²SCAN+rVV10", "program": "our DFT code", "energy_above_hull_meV_per_atom": 21, "magnetic_order": "antiferromagnetic"}, "notes_on_the_results": {"notes": ["Part of Bi 6p lies far down, among the s bands, which pull its lower mark down to −11.2 eV, and can pull its centre too, which comes out at −4.11 eV, so neither is given as a value.", "The remaining notes are on the crystal's structure and ground state.", "Another structure of this formula, one built by analogy with a form of Bi₄MnS₇, in space group C2/m, lies 10 meV per atom below the crystal."]}, "run_times": {"this_property": ["Our DFT code, r²SCAN+rVV10 single point with density of states (24 atoms, 60 k-points, 360-point k-mesh for the density of states, spin-polarised): 8.2 min on 16 vCPUs (AMD EPYC)."]}}